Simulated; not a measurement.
{"formula": "CaPd4Si4", "space_group": "P4_2/nmc", "property": "relaxed structure and formation energy", "method": {"name": "r²SCAN", "program": "dft", "known_error": "On alloys and other crystals with few anions or none in our tests, it missed measured formation enthalpies by 0.05 eV per atom and volumes by 1.5% on average. Its competing phases and elements may have used any of our builds. Put on one zero, their energies agreed within 0.13 meV per atom in nine of ten, but about one magnetic run in fifty ended in another state."}, "notes": ["A learned potential took the relaxation's first steps, and DFT finished it. No distortion of lower symmetry was looked for, except any that an order of spins or orbitals brings, so the crystal may be unstable against one.", "The hull is built from a list of measured and predicted phases of these elements, in the same method. Most of those were relaxed by a learned potential and then loosely by DFT, which in a few left the potential's cell as it was.", "In our tests the cohesive energies of 22 transition metals missed by 0.4 eV per atom on average, and a compound carries its elements' errors in proportion.", "The states at the Fermi level are averaged over about 0.1 eV.", "The formation energy is relative to fcc Ca, fcc Pd (ferromagnetic in r²SCAN, unlike the real metal; the moments lower that metal by about 10 meV per Pd atom) and diamond Si.", "Our list of phases has no other structure of this formula, so none was compared."], "values": {"formation_energy_eV_per_atom": -0.588, "energy_above_hull_meV_per_atom": 94, "cohesive_energy_eV_per_atom": 4.72, "band_gap_eV": 0.0, "states_at_fermi_level_per_eV_per_atom": 0.3, "unenhanced_sommerfeld_coefficient_mJ_per_K2_per_mol_of_atoms": 0.71, "density_g_per_cm3": 6.47, "volume_Å3_per_atom": 16.48, "magnetic_order": "none", "dimensions_of_bonding": 3, "is_polar": false, "nearest_neighbours_Å": {"Si–Si": 2.34, "Pd–Si": 2.45, "Ca–Si": 3.27}, "neighbours": {"Ca": "12 Si (4 at 3.27 and 8 at 3.52 Å) and 12 Pd (8 at 3.45 and 4 at 3.52 Å)", "Pd": "5 Si (3 at 2.45 and 2 at 2.51 Å), 4 Pd (1 at 2.82, 2 at 3.00 and 1 at 3.16 Å) and 3 Ca (2 at 3.45 and 1 at 3.52 Å)", "Si": "1 Si at 2.34 Å, 5 Pd (3 at 2.45 and 2 at 2.51 Å) and 3 Ca (1 at 3.27 and 2 at 3.52 Å) [2 more Si at 3.31 Å]"}, "lowest_mixture_of_other_formulas": [{"formula": "CaPd6Si4", "space_group": "P-6m2", "share_of_atoms": 0.611, "formation_energy_eV_per_atom": -0.745, "structure_is_from": "Alexandria"}, {"formula": "CaPd2Si2", "space_group": "I4/mmm", "share_of_atoms": 0.278, "formation_energy_eV_per_atom": -0.815, "structure_is_from": "the Materials Project"}, {"formula": "Si", "share_of_atoms": 0.111}], "energy_above_that_mixture_meV_per_atom": 94}, "structure": {"origin_choice": 2, "cell": {"a": 5.976, "c": 8.306}, "sites": [["Ca", "2a", 0.75, 0.25, 0.75], ["Pd", "8g", 0.25, 0.0145, 0.6292], ["Si", "8g", 0.25, 0.0543, 0.9231]], "relaxed_in": "r²SCAN", "before_relaxation": {"source": "a calculated one from the Alexandria database", "space_group": "P4_2/nmc", "origin_choice": 2, "cell": {"a": 6.029, "c": 8.334}, "sites": [["Ca", "2a", 0.75, 0.25, 0.75], ["Pd", "8g", 0.25, 0.0143, 0.6284], ["Si", "8g", 0.25, 0.0538, 0.923]]}}, "notes_on_the_results": {"notes": ["No lower state came from starting with parallel spins."]}, "run_times": {"relaxation_and_ground_state": ["The learned potential PET-MAD, first guess at the structure, which DFT may not use (18 atoms): 25 s on 4 vCPUs (AMD EPYC).", "r²SCAN single point, 5 runs (18 atoms): from 18 s (36 k-points, spin-polarised) to 39 s (108 k-points, spin-polarised, light settings) on 4 vCPUs (Intel Xeon), summing to 2.3 min.", "r²SCAN relaxation (18 atoms, 150 k-points, 5 steps): 12 s on 16 vCPUs (Intel Xeon).", "r²SCAN single point with band energies (18 atoms, 150 k-points, bands at 97 k-points): 15 s on 16 vCPUs (Intel Xeon).", "Together these used 18 vCPU-minutes."]}}